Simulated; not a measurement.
{"formula": "IrIn3", "space_group": "P4_2/mnm", "property": "core-level binding energy in X-ray photoemission", "of": {"line": "Ir 4f7/2"}, "method": {"name": "HSE06 without the valence electrons' spin–orbit coupling, with a core electron lifted to the Fermi level on one atom in a supercell of 32 atoms, and the valence electrons relaxed (ΔSCF)", "program": "dft", "known_error": "In our tests without moments, this calculation in HSE06 put 15 measured lines of elements past Ti too low by 0.4 to 2.8 eV, so only differences between one element's crystals should be set against measurements."}, "notes": ["The energies are the calculation's own, with no measured line to set their scale. In the supercell, the DFT code's search for a lower state of the electrons was off. Satellites, vibrations and surfaces are left out."], "structure": {"cell": {"a": 7.039, "c": 7.262}, "sites": [["Ir", "4f", 0.158, 0.158, 0], ["In", "4c", 0, 0.5, 0], ["In", "8j", 0.3501, 0.3501, 0.2572]], "relaxed_in": "r²SCAN", "starting_structure": "a calculated one from the Materials Project"}, "values": {"binding_energy_from_the_fermi_level_eV": 59.74, "counted_from": "the Fermi level"}, "ground_state": {"method": "r²SCAN", "program": "dft", "energy_above_hull_meV_per_atom": 0, "magnetic_order": "none"}, "notes_on_the_results": {"notes": ["The same calculation in plain r²SCAN gives 60.72 eV. Part of that difference is the core's own, and alike in all of the element's crystals."]}, "run_times": {"this_property": ["HSE06 single point (16 atoms, 150 k-points): 5.9 min on 16 vCPUs (AMD EPYC).", "HSE06 ΔSCF core-level binding energy from a ground state and a spin-polarised core-hole run (32 atoms, 75 k-points): 21 min on 32 vCPUs (AMD EPYC).", "r²SCAN single point (16 atoms, 150 k-points): 10 s on 4 vCPUs (AMD EPYC).", "r²SCAN ΔSCF core-level binding energy from a ground state and a spin-polarised core-hole run (32 atoms, 75 k-points): 2.0 min on 16 vCPUs (AMD EPYC).", "Together these used 13 vCPU-hours."]}}